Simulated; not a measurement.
{"formula": "HfAu2", "space_group": "I4/mmm", "property": "relaxed structure and ground state", "method": {"name": "OFR2", "program": "VASP 6.6.1", "in_general": "The crystal is relaxed with density functional theory in VASP, a plane-wave PAW code, using OFR2, a meta-GGA functional that takes the density's Laplacian in place of the orbitals' kinetic energy, with spin. DFT starts from a learned potential's guess (PET-MAD or PET-OMat) where that lies near the starting structure, and from the starting structure too where the guess goes far. A few collinear magnetic orders are tried wherever a moment survives, and the relaxation keeps the starting symmetry unless such an order lowers it. All this is at 0 K, for perfectly ordered crystals, without zero-point energy, spin–orbit coupling, a Hubbard U or long-range dispersion forces. VASP gives the energies, forces and stresses, and our own optimiser moves the atoms and the cell, with the stress corrected for the finite cutoff. In our tests 14 of 17 magnets with up to four atoms gave a result, for 4 to 38 core-hours each, and most larger ones hadn't after three hours on 16 CPUs. Its stress missed its energy's slope by enough to move the volumes of elemental H, Mn and Fe by 4 to 5%, and its forces on Zr were noisy by up to 0.08 eV/Å. Two elements that it doesn't take here converged in it to energies that seem too low by over 0.1 eV per atom, and a compound could do the same.", "caveats": ["In our tests this functional took one or more elements, which it isn't run on, to energies that seem too low by over 0.1 eV per atom. A compound could do the same."]}, "structure": {"cell": {"a": 3.532, "c": 8.655}, "sites": [["Hf", "2a", 0, 0, 0], ["Au", "4e", 0, 0, 0.3327]], "relaxed_in": "OFR2", "starting_structure": "a calculated one from the Materials Project", "before_relaxation": {"space_group": "I4/mmm", "cell": {"a": 3.546, "c": 8.713}, "sites": [["Hf", "2a", 0, 0, 0], ["Au", "4e", 0, 0, 0.3326]]}}, "values": {"volume_Å3_per_atom": 17.99, "density_g_per_cm3": 17.61, "formation_energy_eV_per_atom": -0.593, "band_gap_eV": 0.0, "magnetic_order": "none"}, "notes_on_the_results": {"notes": ["Relaxed HfAu₂: space group I4/mmm, 3 atoms in the primitive cell, 17.99 Å³ per atom, 17.61 g/cm³", "Neighbours: Hf has 10 Au (2 at 2.88 and 8 at 2.89 Å) and 4 Hf at 3.53 Å. Au has 5 Au (4 at 2.88 and 1 at 2.90 Å) and 5 Hf (1 at 2.88 and 4 at 2.89 Å).", "Formation energy: −0.593 eV per atom, from hcp Hf (space group P6_3/mmc) and fcc Au (space group Fm-3m).", "Magnetism: no moments. No lower state came from starting with parallel spins.", "Band gap (OFR2): none, so it is a metal. The density of states at the Fermi level, averaged over about 0.1 eV, is 0.52 per eV per atom."]}, "run_times": {"this_calculation": ["VASP, OFR2 single point, 3 runs (3 atoms, light settings): from 40 s (512 k-points) to 1.8 min (512 k-points, spin-polarised) on 4 vCPUs, summing to 3.4 min.", "The learned potential PET-OMat, finite-difference Hessian to precondition DFT's relaxation, 2 runs (3 atoms): 9 to 15 s each on 4 vCPUs.", "VASP, OFR2 relaxation (3 atoms, 400 k-points, 3 steps): 2.1 min on 4 vCPUs (AMD EPYC).", "VASP, OFR2 relaxation (3 atoms, 1,944 k-points, 3 steps): 3.6 min on 16 vCPUs (AMD EPYC).", "VASP, OFR2 single point with band energies (3 atoms, 864 k-points, bands at 184 k-points): 72 s on 16 vCPUs (AMD EPYC).", "Together these used 1.7 vCPU-hours."]}}